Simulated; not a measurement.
{"formula": "Sr4Ca3Sn3N2", "space_group": "Cmmm", "property": "surface energy and work function", "of": {"face": "(0 2 1)", "terminations": ["Sr, with CaN at 0.98 Å beneath it as cut", "Sr, with Sn at 0.92 Å beneath it as cut"]}, "method": {"name": "r²SCAN on a slab", "program": "dft", "known_error": "In our r²SCAN tests, work functions were 0.2 eV too low on average and up to 0.7 (37 faces of 16 crystals), and five elements' mean surface energies within 21% of measurement; compounds' are untested."}, "notes": ["The surface stress is rough: in our test on one face of a metal, it went from 0.8 to 1.9 N/m with the mesh and the thickness.", "The cut isn't flat, but goes round some atoms.", "The slab's two sides differ, so its energy and stress are their means, and any pair of numbers is in the order of the terminations.", "The slab is bare and stoichiometric. A learned potential (PET-OMat) chose its cut and starting positions, from which r²SCAN relaxed it, with its middle held. A reconstruction may have been missed, and no other thickness was tried.", "The values leave out spin–orbit coupling."], "caution": "The crystal's structure or ground state is in some doubt; see the notes after the results.", "structure": {"cell": {"a": 4.881, "b": 25.089, "c": 5.271}, "sites": [["Sr", "4i", 0, 0.1963, 0], ["Sr", "4j", 0, 0.0945, 0.5], ["Ca", "2a", 0, 0, 0], ["Ca", "4i", 0, 0.4079, 0], ["Sn", "2c", 0.5, 0, 0.5], ["Sn", "4j", 0, 0.2897, 0.5], ["N", "4i", 0, 0.0993, 0]], "relaxed_in": "r²SCAN", "starting_structure": "a calculated one from the Open Quantum Materials Database", "slab": {"atoms": 36, "thickness_A": 14.6, "surface_cell": {"a": 4.88, "b": 13.82, "gamma": 100.2}}}, "values": {"mean_surface_energy_J_per_m2": 0.75, "work_function_eV": [2.34, 2.61], "mean_tensile_surface_stress_averaged_over_directions_N_per_m": 0.6, "outer_atoms_move_out_from_slab_middle_A": [{"Sr": 0.07}, {"Sr": -0.11}]}, "ground_state": {"method": "r²SCAN", "program": "dft", "energy_above_hull_meV_per_atom": 2, "magnetic_order": "none"}, "notes_on_the_results": {"notes": ["The cut breaks 12.0 Sr–Sn (3.53 to 3.80 Å), 6.0 Ca–Sn (3.50 to 3.59 Å) and 3.0 Sr–N (2.64 Å) bonds per nm², besides 3.0 Ca–Sn (3.97 Å) contacts, for the two new faces together.", "Another cut of this face gives 0.85 J/m².", "The remaining notes are on the crystal's structure and ground state.", "The ground state's bands, in r²SCAN, touch or overlap only slightly, and that functional can close a real gap."]}, "run_times": {"this_property": ["The learned potential PET-OMat, first guess at the structure, which DFT may not use (12 atoms): 9 s on 4 vCPUs (Intel Xeon).", "The learned potential PET-OMat, screening and relaxations of candidate slabs, 3 runs (at most 112 atoms): from 26 s (1 face) to 5.2 min (15 faces) on 16 vCPUs, summing to 6.8 min.", "r²SCAN relaxation in a fixed cell, 5 runs (cell with vacuum): from 15 s (12 atoms, 56 k-points, 5 steps) to 2.6 min (72 atoms, 12 k-points, 6 steps) on 16 vCPUs, summing to 6.5 min.", "r²SCAN single point, 9 runs: from 14 s (12 atoms, 132 k-points, cell with vacuum) to 3.0 min (72 atoms, 24 k-points, cell with vacuum) on 16 vCPUs, summing to 9.0 min.", "Together these used 6.0 vCPU-hours.", "These runs were for 5 cuts of its faces together."]}}